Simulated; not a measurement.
{"formula": "CrRh3Ir12", "space_group": "P4/mmm", "property": "orbital make-up of the electronic states", "method": {"name": "r²SCAN, with Löwdin's projections of the states", "program": "our DFT code", "known_error": "In our tests on 61 crystals, our DFT code and VASP agreed within 0.05 eV on a centre and 1 point on a share nine times in ten, but another choice of orbitals often changes a share by 10 to 60% of itself, and typically moves a centre by 0.1 eV, or by 0.3 for an early metal's d and 0.7 for a metal's p."}, "notes": ["Our DFT code projects the states on free atoms' orbitals, made orthogonal by Löwdin's method, and our own script averages over energy, so counts and shares are approximate.", "A shell's centre is the mean energy of the middle 80% of its filled states, over all its element's atoms, and its marks are the means around their 10% and 90% points. Its count includes its share of the bonds, so a formally empty shell has one too.", "Energies are from the Fermi level, and states are counted down to −12 eV, or −17 for Cr 3d. A shell may have gaps between its marks, so its centre is a mean and needn't be a level. Weight in a distant band can pull a mark far out, and the centre too.", "Densities of states are of both spins, and are converged to about 5%, except beside narrow peaks and in dips. Those at the Fermi level are averaged over about 0.1 eV, so beside a steep edge they take in its tail.", "The rest of the states lies in shells that aren't named, such as most elements' outer s, or in no orbital, as between the atoms. Most metals' empty p shells aren't projected on, so their neighbours' counts and shares take in part of that weight.", "These states are calculated without spin–orbit coupling, which would split Ir 5d.", "The remaining notes are on the crystal's structure and ground state.", "r²SCAN puts the magnetic metals Cr, Fe and Co too low in energy beside many of their compounds, so one that has been made can seem unstable, most of all where that element is among its competing phases.", "r²SCAN can give a metal moments that are too large, or that the real one lacks, and can choose the wrong order."], "values": {"filled_shells": {"Cr 3d": {"electrons_per_atom": 5.0, "centre_eV": -2.51, "lower_mark_eV": -5.8, "upper_mark_eV": -0.6}, "Rh 4d": {"electrons_per_atom": 8.1, "centre_eV": -3.54, "lower_mark_eV": -6.5, "upper_mark_eV": -0.9}, "Ir 5d": {"electrons_per_atom": 7.8, "centre_eV": -3.82, "lower_mark_eV": -6.6, "upper_mark_eV": -0.9}}, "states_at_the_fermi_level_per_eV_per_atom": 0.87, "mean_states_per_eV_per_atom_in_ranges_from_the_fermi_level": {"−1.5 to 0 eV": 0.97, "−0.3 to 0 eV": 0.87, "0 to 0.3 eV": 0.95, "0 to 1.5 eV": 1.01}, "shares_at_the_fermi_level_percent": {"Ir 5d": 71, "Rh 4d": 19, "Cr 3d": 5, "the rest": 5}, "states_at_the_fermi_level_per_eV_per_atom_of_its_element": {"Cr 3d": 0.68, "Rh 4d": 0.89, "Ir 5d": 0.82}}, "structure": {"cell": {"a": 3.826, "c": 15.307}, "sites": [["Cr", "1a", 0, 0, 0], ["Rh", "1b", 0, 0, 0.5], ["Rh", "2g", 0, 0, 0.2515], ["Ir", "1c", 0.5, 0.5, 0], ["Ir", "1d", 0.5, 0.5, 0.5], ["Ir", "2h", 0.5, 0.5, 0.2484], ["Ir", "4i", 0, 0.5, 0.1228], ["Ir", "4i", 0, 0.5, 0.3745]], "relaxed_in": "r²SCAN", "starting_structure": "a calculated one from the Alexandria database"}, "ground_state": {"method": "r²SCAN", "program": "our DFT code", "energy_above_hull_meV_per_atom": 16, "magnetic_order": "antiferromagnetic"}, "notes_on_the_results": {"notes": ["Within 1.5 eV of the Fermi level the density of states, per eV and atom and averaged over about 0.1 eV, is highest (1.29) at +0.65 eV. Within 1.5 eV of the Fermi level it is lowest (0.53) at the upper end of that range."]}, "run_times": {"this_property": ["Our DFT code, r²SCAN single point with density of states (32 atoms, 243 k-points, 867-point k-mesh for the density of states, spin-polarised): 6.4 min on 16 vCPUs (Intel Xeon)."]}}